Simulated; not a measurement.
{"material": "amorphous Si₈₉Zr₁₁ oxynitride with 76% N", "nominal_atomic_percent": {"N": 44.97, "O": 14.2, "Si": 36.34, "Zr": 4.49}, "how_its_cells_were_made": "The learned potential PET-MAD-S 1.6 cooled 6 melts of about 98 atoms (starting temperature 3500 to 4000 K) at 76 to 89 K/ps, with its pressure corrected to DFT's, to 45% of their starting temperature, and then to 300 K in a few ps. VASP, in r²SCAN+rVV10 without spin, then relaxed each glass's atoms and volume at 0 K. Springs kept the hot anions from pairing. So fast a quench leaves more disorder than a real glass has, and the composition may really crystallise or unmix.", "cells": 6, "density": {"method": "The volume that VASP's r²SCAN+rVV10 gave after the learned potential's quench.", "known_error": "It was 4% from the measured density (root mean square) in 45 oxide glasses and dense films.", "g_per_cm3": 3.3}, "thermal_conductivity": {"method": "Calculated by the harmonic theory of Allen and Feldman, in r²SCAN+rVV10 without spin, by our plane-wave PAW DFT code. That relaxed each cell's atoms again at its volume, to 0.003 eV/Å, and found its force constants by perturbation theory, at 500 eV and Γ. They were interpolated to 4×4×4 wavevectors, with the long-ranged forces of the Born charges. A mode's diffusivity sums its couplings to the others by the heat flux, and we gave that sum's delta function a Gaussian's standard deviation of 1.7 to 1.8 meV, which is four spacings of the lower half of the modes. The modes have Bose–Einstein statistics, and the structure is frozen at every temperature. Anharmonicity, the long free paths of sound waves, any electrons' heat and a film's interfaces are left out.", "known_error": "It usually reads low, and it failed its check on films. For about 55 bulk oxide glasses at room temperature, it gave a median 0.8 of the measured value, and 0.65 to 1.1 for eight in ten. About a quarter of those were measured as diffusivities, which we multiplied by our own heat capacities. For 19 oxide and nitride films the median was 0.8 too, but that range was 0.5 to 1.6, and it predicted the changes between one laboratory's films no better than assuming none. In–Zn and In–Ga–Zn oxides read 0.45 to 0.75, and no oxide of Hf or Zr could be checked. Other temperatures are nearly unchecked, and the cold values can be much lower still, as Si₃N₄'s was at 100 K.", "numerical_tests": "In tests on three to fourteen oxide cells each, other k-points, a higher cutoff or HSE06 moved the value at 300 K by under 2%. Twice the atoms moved Al₂O₃'s by 2%, and SiO₂'s by −1 ± 8%. VASP's force constants, with our own sum, agreed within 3% in two cells.", "cautions": ["Some of these results are doubtful; see the notes after them."], "at_300_k_w_per_m_k": 1.15, "its_standard_error_over_the_cells": 0.03, "by_cell_at_300_k_w_per_m_k": {"1": 1.24, "2": 1.18, "3": 1.17, "4": 1.04, "5": 1.15, "6": 1.11}, "thermal_diffusivity_at_300_k_mm2_per_s": 0.555, "by_temperature_w_per_m_k": {"100 K": 0.427, "150 K": 0.682, "200 K": 0.881, "250 K": 1.03, "300 K": 1.15, "400 K": 1.31, "500 K": 1.4, "600 K": 1.46}, "notes_on_the_results": {"cautions": ["In cells 3 and 6, halving or doubling the Gaussian changes the value at 100 K by 12 to 14%."]}}, "minimum_thermal_conductivity": {"method": "Cahill and Pohl's formula, for comparison, with the speeds of sound from Voigt's averages of VASP's r²SCAN+rVV10 elastic constants. For those a learned potential proposed how the ions follow a strain.", "known_error": "For about 75 oxides and nitrides, the value at 300 K was a median 1.0 times the measured one, and 0.7 to 1.6 for eight in ten. Such cells' Young's moduli average about a fifth under the measured ones, so the speeds are probably a tenth low.", "longitudinal_and_transverse_speeds_km_per_s": [8.67, 4.88], "at_300_k_w_per_m_k": 1.5, "at_high_temperature_w_per_m_k": 2.0}, "thermodynamics": {"method": "Our harmonic sums over the same r²SCAN+rVV10 modes of our DFT code, at constant volume.", "known_error": "They weren't checked against measurements. They leave out anharmonicity, expansion, the glass transition and the configurational entropy.", "heat_capacity_j_per_g_k": {"100 K": 0.17, "150 K": 0.305, "200 K": 0.429, "250 K": 0.537, "300 K": 0.628, "400 K": 0.764, "500 K": 0.854, "600 K": 0.914}, "vibrational_entropy_at_300_k_j_per_k_and_mole_of_atoms": 11.4, "zero_point_energy_mev_per_atom": 106.0}, "vibrations": {"method": "Our sums over the same harmonic r²SCAN+rVV10 modes and Allen–Feldman diffusivities of our DFT code, with the cells pooled. A participation ratio is 1 where all atoms share a mode's energy equally.", "known_error": "They weren't checked against measurements. In four cells of various glasses, VASP's wavenumbers agreed within about 5 cm⁻¹ (root mean square). So small a cell describes the lowest band poorly, and overstates a localised mode's participation ratio.", "columns": ["per cent of the modes", "their mean diffusivity in mm²/s", "per cent of the conductivity at 300 K", "their mean participation ratio at Γ", "per cent of the infrared intensity at Γ, by the Born charges of every cell"], "by_wavenumber_per_cm": {"0 to 100": [1.9, 1.475, 8.5, 0.13, 0.2], "100 to 200": [9.0, 0.734, 19.7, 0.31, 1.0], "200 to 300": [11.9, 0.664, 22.0, 0.46, 1.9], "300 to 400": [13.1, 0.596, 19.5, 0.49, 3.4], "400 to 500": [12.0, 0.503, 13.1, 0.46, 7.5], "500 to 600": [8.6, 0.42, 6.6, 0.41, 7.2], "600 to 700": [8.2, 0.329, 4.0, 0.35, 8.6], "700 to 800": [8.9, 0.243, 2.5, 0.29, 15.2], "800 to 900": [8.2, 0.227, 1.7, 0.24, 20.6], "900 to 1000": [7.5, 0.226, 1.2, 0.2, 17.4], "1000 to 1100": [6.5, 0.252, 0.9, 0.18, 11.9], "1100 to 1200": [3.6, 0.204, 0.3, 0.09, 4.3], "1200 to 1300": [0.8, 0.043, 0.0, 0.04, 0.8]}}, "dielectric_response": {"method": "Perturbation theory in r²SCAN+rVV10 by our DFT code, on a shifted 2×2×2 mesh, with the ions' part from the harmonic modes at Γ. One soft mode can dominate that part in a cell, so these are medians over every cell.", "known_error": "These weren't themselves checked against measurements. In 356 oxide cells both constants were a median 2% above those of a method in VASP, whose static constant erred by about 25% against measured oxides. That one was 1.6 to 1.8 times too high for five of nine films with much La or Zr, and only 0.4 to 0.6 of the four highest measured constants, those of Nb₂O₅, SrTa₂O₆, LaLuO₃ and a bismuth borate.", "electronic_dielectric_constant": 4.11, "static_dielectric_constant": 9.88, "mean_born_charges_e": {"N": -2.47, "O": -2.09, "Si": 3.33, "Zr": 4.43}}, "run_times": ["r²SCAN+rVV10 relaxation, perturbation theory with a field and Allen–Feldman sums in our DFT code, 6 runs (98 atoms): 325 to 390 s each on 16 vCPUs (AMD EPYC)."]}